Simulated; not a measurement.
{"material": "amorphous Al₇₄Hf₁₃Mg₁₃ oxide", "family": "amorphous high-κ oxides", "design": {"base": "Al", "second": "Hf", "second_percent": 13, "third": "Mg", "third_percent": 13, "fourth": null, "fourth_percent": 0, "nitrogen": 0}, "nominal_atomic_percent": {"Al": 29.6, "Hf": 5.2, "Mg": 5.2, "O": 60.0}, "method": "One cell of this glass, which learned potentials quenched from the melt and DFT then relaxed. One cell's values scatter about the glass's. Springs kept the hot anions from pairing. So fast a quench leaves more disorder than a real glass has, and the composition may really crystallise or unmix. VASP then calculated the cells in r²SCAN+rVV10 at one k-point, without spin. A cell counts as relaxed if no force is over 0.15 eV/Å. A learned potential proposes how the ions follow a strain or a field, and directions in which it slides are pinned. That can leave one cell's modulus a fifth too high. The moduli are Voigt's averages, an upper bound. Neighbours are counted within 1.32 times the cation's usual distance to its three nearest anions, and their means are over the cations. The mean bond length averages each kind of bond's median. The formation energy is from the elements' crystals and molecules, whose runs had their own cutoff and k-meshes, with no correction. The electrons' responses are plain r²SCAN's. The spectrum is of independent electrons on a finer mesh, with the empty bands raised by HSE06's shift. Tauc's line is fitted where α is 30,000 to 200,000 per cm, and no gap is given where it ends well below the cells' lowest transitions. The index is at 633 nm, from ε∞ in a finite field, with that spectrum's dispersion.", "check_against_measurements": {"summary": "Against measurements on dense films and bulk glasses of oxides and oxynitrides, this method's mean error, and its root-mean-square error in a change, were: density 1% low and 5% (45 cases); Young's modulus 18% low and 21% (29 cases); index 1% high and 3% (34 cases); dielectric constant κ 3% low and 37% (76 cases); Tauc gap 13% low and 23% (31 cases, and 1 with no value). Over amorphous materials of all sorts, they were 1% high and 2% for 50 bond lengths, and 1% high and 13% for 53 coordination numbers. No formation energy or thermal conductivity was compared.", "properties": {"density": {"bar": "met", "least_change_taken_as_resolved": "12%"}, "Young's modulus": {"bar": "missed, with an error in a change of 21% (23% among films), against a bar of 11% and 64% for predicting no change", "least_change_taken_as_resolved": "26%"}, "refractive index": {"bar": "missed, with an error in a change of 4.1% among films, against a bar of 3.5% and 19% for predicting no change", "least_change_taken_as_resolved": "7%"}, "dielectric constant κ": {"bar": "missed, with an error in a change of 37% (45% among films), against a bar of 15% and 90% for predicting no change", "least_change_taken_as_resolved": "57%"}, "Tauc gap": {"bar": "missed, with an error in a change of 23%, against a bar of 9% and 39% for predicting no change", "least_change_taken_as_resolved": "26%"}, "mean bond length": {"bar": "missed, with an error in a change of 2.7% among films, against a bar of 2% and 22% for predicting no change", "least_change_taken_as_resolved": "4%"}, "mean coordination number": {"bar": "missed, with an error in a change of 13% (15% among films), against a bar of 10% and 69% for predicting no change", "least_change_taken_as_resolved": "17%"}}}, "atoms_in_the_cell": {"Al": 30, "Hf": 5, "Mg": 6, "O": 61}, "density_g_per_cm3": 4.141, "youngs_modulus_gpa": 158.02, "mean_coordination": 4.756, "mean_bond_length_angstrom": 1.882, "formation_energy_ev_per_atom": -3.279, "bulk_modulus_gpa": 131.479, "shear_modulus_gpa": 60.792, "failures": [], "structure_from_the_learned_potential": {"cubic_cell_side_angstrom": 10.431, "positions_angstrom": {"Al": [[6.562, 9.794, 6.181], [1.802, 1.04, 8.552], [3.073, 6.566, 0.021], [10.133, 6.974, 0.43], [1.429, 9.682, 0.156], [3.183, 8.506, 2.43], [7.313, 1.006, 9.905], [6.77, 7.569, 0.323], [4.903, 1.249, 7.82], [8.066, 1.482, 2.617], [6.485, 9.237, 2.864], [4.973, 7.485, 8.007], [1.067, 5.249, 5.537], [2.825, 3.432, 4.231], [3.4, 9.491, 6.504], [5.924, 3.913, 4.016], [7.217, 1.96, 5.693], [8.394, 4.418, 5.362], [1.579, 5.797, 2.638], [3.119, 0.953, 1.322], [6.272, 4.698, 0.885], [10.287, 2.421, 4.558], [5.4, 2.136, 1.607], [5.688, 6.726, 3.075], [0.976, 8.213, 4.513], [3.991, 3.432, 9.509], [1.804, 0.551, 4.176], [8.887, 9.366, 1.018], [6.002, 4.324, 7.751], [8.19, 7.508, 4.902]], "Hf": [[8.277, 6.883, 7.868], [1.21, 4.486, 8.948], [8.759, 4.059, 9.566], [9.809, 9.823, 6.332], [1.394, 7.718, 7.892]], "Mg": [[4.781, 9.498, 10.201], [9.109, 4.609, 2.532], [9.293, 1.98, 7.57], [0.911, 2.689, 1.615], [4.907, 0.941, 4.347], [4.023, 5.94, 5.8]], "O": [[5.895, 6.356, 1.313], [5.729, 0.522, 9.235], [2.758, 6.87, 1.764], [2.676, 4.628, 5.5], [5.211, 5.867, 7.325], [10.111, 3.656, 8.026], [8.612, 10.339, 10.075], [0.192, 3.822, 0.143], [8.089, 0.483, 6.517], [3.304, 0.027, 5.033], [8.174, 10.132, 2.477], [8.454, 7.655, 0.758], [4.165, 7.665, 9.617], [1.846, 9.148, 3.362], [9.482, 6.094, 9.387], [7.927, 2.327, 8.926], [3.287, 7.627, 6.977], [1.956, 1.283, 2.545], [7.62, 4.967, 8.146], [1.434, 6.549, 4.291], [3.09, 4.904, 9.943], [5.593, 3.765, 2.178], [5.648, 4.257, 9.766], [7.057, 1.742, 1.115], [8.52, 6.093, 5.938], [1.613, 2.299, 4.811], [4.757, 8.229, 3.063], [3.319, 0.455, 7.731], [4.792, 2.985, 7.945], [4.665, 0.733, 2.334], [6.272, 9.899, 4.458], [0.018, 0.515, 4.712], [6.206, 9.061, 1.041], [7.664, 8.386, 6.364], [5.169, 9.067, 7.064], [4.051, 2.212, 0.41], [8.001, 4.559, 0.91], [8.897, 2.672, 5.711], [4.457, 2.869, 4.287], [6.669, 3.716, 6.017], [2.301, 2.823, 8.717], [6.67, 7.548, 8.964], [1.407, 8.937, 6.112], [9.585, 2.478, 2.801], [6.942, 1.999, 3.908], [2.039, 4.123, 2.739], [0.323, 0.741, 7.568], [5.106, 5.573, 4.204], [1.728, 9.384, 8.928], [7.195, 7.583, 3.472], [7.623, 4.639, 3.788], [1.042, 5.805, 7.216], [3.085, 9.555, 0.951], [0.013, 6.009, 1.895], [0.169, 8.768, 0.892], [9.701, 8.357, 4.708], [1.622, 1.002, 0.019], [10.213, 4.384, 4.69], [9.868, 8.21, 7.712], [5.759, 1.077, 6.305], [1.397, 6.778, 9.807]]}}, "structure_relaxed_by_dft": {"cubic_cell_side_angstrom": 10.423, "positions_angstrom": {"Al": [[6.544, 9.78, 6.178], [1.802, 1.042, 8.544], [3.073, 6.561, 0.023], [10.121, 6.964, 0.429], [1.432, 9.677, 0.155], [3.18, 8.505, 2.427], [7.307, 1.01, 9.899], [6.761, 7.565, 0.317], [4.899, 1.246, 7.81], [8.061, 1.475, 2.618], [6.471, 9.229, 2.859], [4.966, 7.482, 8.001], [1.063, 5.243, 5.536], [2.827, 3.426, 4.23], [3.376, 9.483, 6.503], [5.926, 3.908, 4.013], [7.208, 1.955, 5.687], [8.39, 4.41, 5.363], [1.578, 5.796, 2.638], [3.12, 0.957, 1.317], [6.265, 4.697, 0.882], [10.282, 2.417, 4.554], [5.399, 2.134, 1.617], [5.681, 6.718, 3.074], [0.976, 8.207, 4.514], [3.989, 3.428, 9.498], [1.806, 0.551, 4.167], [8.885, 9.355, 1.019], [6.0, 4.321, 7.746], [8.183, 7.496, 4.892]], "Hf": [[8.27, 6.883, 7.851], [1.21, 4.488, 8.948], [8.748, 4.064, 9.555], [9.797, 9.821, 6.325], [1.387, 7.707, 7.894]], "Mg": [[4.779, 9.496, 10.189], [9.1, 4.611, 2.529], [9.283, 1.977, 7.57], [0.911, 2.691, 1.609], [4.904, 0.937, 4.349], [4.02, 5.935, 5.797]], "O": [[5.889, 6.356, 1.313], [5.731, 0.521, 9.222], [2.752, 6.869, 1.762], [2.674, 4.622, 5.5], [5.211, 5.865, 7.316], [10.103, 3.646, 8.026], [8.623, 10.348, 10.075], [0.188, 3.818, 0.146], [8.074, 0.475, 6.524], [3.3, 0.027, 5.031], [8.172, 10.118, 2.476], [8.445, 7.649, 0.747], [4.157, 7.664, 9.611], [1.844, 9.144, 3.362], [9.478, 6.089, 9.375], [7.903, 2.334, 8.912], [3.278, 7.613, 6.973], [1.954, 1.284, 2.538], [7.618, 4.969, 8.128], [1.426, 6.541, 4.29], [3.095, 4.904, 9.926], [5.588, 3.767, 2.174], [5.652, 4.262, 9.752], [7.053, 1.74, 1.116], [8.527, 6.086, 5.932], [1.613, 2.294, 4.809], [4.755, 8.223, 3.059], [3.315, 0.458, 7.729], [4.794, 2.981, 7.938], [4.661, 0.728, 2.337], [6.274, 9.893, 4.453], [0.018, 0.51, 4.704], [6.204, 9.059, 1.034], [7.635, 8.363, 6.355], [5.155, 9.062, 7.065], [4.056, 2.212, 0.41], [7.994, 4.56, 0.911], [8.892, 2.659, 5.706], [4.457, 2.862, 4.281], [6.669, 3.711, 6.015], [2.308, 2.824, 8.711], [6.661, 7.543, 8.954], [1.411, 8.93, 6.113], [9.577, 2.471, 2.797], [6.932, 2.003, 3.9], [2.039, 4.12, 2.741], [0.326, 0.74, 7.561], [5.103, 5.566, 4.207], [1.732, 9.375, 8.92], [7.189, 7.577, 3.46], [7.619, 4.639, 3.789], [1.031, 5.798, 7.214], [3.085, 9.551, 0.951], [0.013, 6.002, 1.894], [0.174, 8.752, 0.884], [9.693, 8.346, 4.718], [1.627, 1.005, 0.012], [10.205, 4.372, 4.687], [9.863, 8.209, 7.693], [5.752, 1.075, 6.296], [1.394, 6.761, 9.804]]}}, "run_times": ["melt and quench on the learned potential PET-MAD-S 1.6 (with VASP's single points, to correct its pressure), 6 runs (100 to 103 atoms): 7,081 to 8,175 s each on 4 vCPUs (AMD EPYC).", "r²SCAN+rVV10 relaxation in VASP, 6 runs (100 to 103 atoms): 232 to 956 s each on 16 vCPUs (AMD EPYC, Intel Xeon).", "r²SCAN response to a field in VASP, 4 runs (100 to 103 atoms): 587 to 1,824 s each on 16 vCPUs (AMD EPYC, Intel Xeon).", "r²SCAN+rVV10 force constants in VASP, 4 runs (100 to 103 atoms): 550 to 1,174 s each on 16 vCPUs (AMD EPYC, Intel Xeon).", "r²SCAN+rVV10 elastic constants in VASP, 6 runs (100 to 103 atoms): 556 to 1,802 s each on 16 vCPUs (AMD EPYC, Intel Xeon).", "HSE06 levels in VASP, 4 runs (100 to 103 atoms): 139 to 210 s each on 16 vCPUs (AMD EPYC, Intel Xeon).", "r²SCAN optical spectrum in VASP, 4 runs (100 to 103 atoms): 403 to 924 s each on 16 vCPUs (AMD EPYC, Intel Xeon)."]}